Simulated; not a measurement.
{"formula": "BaPtCu2", "space_group": "R3m", "property": "optical response and colour of a metal", "method": {"name": "r²SCAN", "program": "dft", "known_error": "In our tests on 21 metals, its reflectance near 633 nm missed the measured one by 4 percentage points in the median, but by 19 to 28 in copper, TiN and AuAl₂, and in an earlier test by 38 in VN."}, "notes": ["The spectrum is that of independent particles, without local fields or spin–orbit coupling. The free electrons' damping isn't calculated, but taken as 0.1 eV. The transitions between bands are smeared by 0.1 eV, and their lifetimes, which would smooth peaks and dips, are left out.", "A reflectance is a flat surface's at normal incidence, and the colour is that of its mirror reflection in daylight. They and ε are means over polarisations. The film is free-standing and has that mean ε, and the sunlight is AM1.5G. The sphere is far smaller than the wavelength, and a value for a range is a mean over photon energy.", "r²SCAN puts the filled d bands of Cu too high, so any transitions from them begin too low, in a true metal by some tenths of an eV.", "The lowest plasmon is taken as the first energy at which ε₁ rises through zero with an ε₂ under 2, or under 5 if that zero is sharp. The strongest peak of energy loss can lie far higher."], "values": {"unscreened_plasma_energy_of_free_electrons_eV": 4.78, "least_unscreened_plasma_energy_over_polarisations_eV": 2.88, "polarisation_of_plasmon_and_onset": "across c", "lowest_plasmon_eV": 6.52, "interband_onset_eV": null, "reflectance_percent": {"450 nm": 48, "550 nm": 47, "633 nm": 45, "650 nm": 46}, "permittivity_at_633_nm": {"ε1": -0.22, "ε2": 11}, "interband_ε2": {"0.5 eV": 46, "0.75 eV": 20, "1 eV": 14, "1.25 eV": 14, "1.5 eV": 11, "2 eV": 11, "3 eV": 7.3, "5 eV": 5.0}, "plasmonic_quality_−ε1/ε2_at_633_nm": 0.02, "colour_CIELAB": {"L*": 74, "a*": -1, "b*": -1, "C*": 2}, "sunlight_absorbed_by_an_opaque_piece_percent": 46, "daylight_through_a_10_nm_film_percent": 39, "width_of_hyperbolic_range_eV": 0.0, "absorption_of_a_small_sphere_in_water_um2_per_um3": {"400 to 700 nm": 20, "700 to 1350 nm": 7.3}, "mean_interband_ε2_from_800_to_2500_nm": 19}, "structure": {"cell": {"a": 4.351, "c": 16.334}, "sites": [["Ba", "3a", 0, 0, 0], ["Pt", "3a", 0, 0, 0.1898], ["Cu", "3a", 0, 0, 0.5051], ["Cu", "3a", 0, 0, 0.818]], "relaxed_in": "r²SCAN", "starting_structure": "a calculated one from the Alexandria database"}, "ground_state": {"method": "r²SCAN", "program": "dft", "energy_above_hull_meV_per_atom": 80, "magnetic_order": "none"}, "notes_on_the_results": {"notes": ["The free electrons' plasma energy is 4.78 eV (5.5 across c and 2.9 along c). The plasmon is given for light polarised across c, where the crystal conducts best. With the transitions between bands, the lowest plasmon lies at 6.52 eV, where that polarisation's ε₁ rises through zero and ε₂, with the free electrons' part, is 1.9. By axis, the lowest plasmons are: 6.52 eV across c and none under 8 eV (a zero at 0.91 eV is too damped) along c.", "Up to 8 eV, the mean ε₂ of the transitions between bands has a local peak of 48 at 0.4 eV. For light polarised across c, the ε₂ of the transitions between bands is already over 1 at 0.3 eV, the lowest energy that is looked at, so no onset is given. A clear window, in which it stays under 1 just above the plasmon, is looked for only where the plasmon lies under 5 eV.", "At 633 nm, by axis, ε is −3.9 + 13i across c and 7.2 + 5.7i along c. Depending on the polarisation, it reflects 54% across c and 28% along c, a contrast of 26 points.", "The absorption of a small sphere of it in water has no strong, clear peak between 0.5 and 5 eV, but rises to 98 μm² per μm³ by 5 eV. The sphere's plasmon needs ε₁ near −3.5 and a small ε₂.", "From 0.92 eV to 4.47 eV, ε₁ is negative for one polarisation and positive for another, and that is the widest of several such stretches. But to count as hyperbolic it has to be larger in size than ε₂ in both, and no such range is 0.05 eV wide. Within that stretch it comes nearest at 1.48 eV, where ε is −13 + 15i across c and 5.5 + 4.5i along c."]}, "run_times": {"this_property": ["r²SCAN single point with independent-particle optics (4 atoms, 700 k-points, 175-point k-mesh for the optics, 70 bands, k·p interpolation between the k-points): 38 s on 4 vCPUs (AMD EPYC)."]}}